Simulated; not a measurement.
{"subject": "A step of wet etching: the Ga–N bond of GaF₂(H₂O)–NHGa(OH)₂(H₂O), attacked in water by H₃O⁺ (hydrolysis), with 3 further water molecules", "context": "The cluster is a free molecule that stands for one site of GaN, with no lattice to hold it. A metal starts with at most four neighbours here, fewer than it has in many solids, and so may react far more easily than its film. Its levels include its uptake of water, which is taken to be fast, so they aren't like for like with a nonmetal's. It can take up only the case's own few waters, which it shares with any second metal, so it may still have too few. The etchant is met in acid baths. Clusters and etchants are crossed systematically, so this needn't be a workable etch, and one step's rate isn't a film's etch rate.", "cluster_smiles": "[OH][Ga]([OH])(<-[OH2])[NH:2][Ga:1](<-[OH2])([F])[F]", "etchant_smiles": "[OH3+:3]", "numbered_atoms": "1 is the centre, 2 leaves it, and 3 or an atom like it attacks. Protons on N, O, S and halogens are free to move, so the names are of the starting forms.", "total_charge": 1, "method": {"search": "A learned potential (OrbMol-v2), with a correction for the solvent that we fitted to DFT, searched at random for the complexes, intermediates and saddles, with protons passing directly or by way of the other molecules. It kept only paths on which the named etchant breaks the named bond, though a water may bind the centre too, and which leave the cluster's other bonds whole. So an attack by another of the molecules, on another bond or on a capping group may be faster. It also left out structures with a further bridge to a metal, which can be much lower. Most of that search ran on a quicker network that we taught to copy the potential, which then refined the lowest. A second search tried more of the waters on each metal, and other ways of sharing them and their protons, at the minima and saddles of the likelier paths, and a third did so again at those that then seemed to decide the barrier. DFT converged those that seemed clearly lower, and ωB97M-V chose among them. B3LYP-D4 binds each of a metal's ligands about 10 kJ/mol more weakly than ωB97M-V. That, and its liking for H₃O⁺, were then allowed for in choosing those forms, the paths and the side wells. All structures are closed shells, so no path by way of radicals, or of the solid's own electrons and holes, was searched.", "structures_and_vibrations": "B3LYP-D4 in PySCF, in a C-PCM continuum of water with SMD's radii (but at least 2 Å for metals), then converged the lowest candidates, followed each saddle downhill to both its ends by relaxations in short steps, and gave the vibrations, by differences of its forces. Its basis is def2-SVP on H to F, and def2-TZVP on heavier atoms without the main groups' f functions, with diffuse functions on N, chalcogens and halogens. Every structure, vibration and energy here is from DFT or beyond. ", "energies": "Final energies are single points by PySCF, in the def2-TZVPD basis with density fitting, in SMD's continuum of water at 25 °C, with SMD18's radii for Br and I and at least 2 Å for each metal. Elements past Kr have def2's scalar-relativistic core potentials, and there is no other relativity, no spin–orbit coupling and no counterpoise correction. The second continuum is C-PCM, with 1.2 times the van der Waals radii (1.32 Å for H, and at least 2.4 Å for metals) and no surface tensions. The values in a vacuum are on the same structures. There most ions with two or more negative charges don't bind their last electrons, which only the basis holds in. CCSD(T) is a composite estimate of its basis limit in a vacuum, with ωB97M-V's solvation energy added: Hartree–Fock in quadruple zeta, MP2's correlation extrapolated from triple and quadruple zeta (both by PySCF), and Psi4's DLPNO-CCSD(T) less its local MP2 in triple zeta, with its normal cut-offs, but for a tight one on pairs and looser ones on triples. The bases are jun-cc-pV(n+d)Z for H, B to F and Al to Cl, cc-pwCVnZ for the d block, and aug-cc-pwCVnZ less its highest diffuse shell for the heavier p block, with core potentials from Cu on. The d block's outer cores and the heavier p block's d shells are correlated, and other cores are frozen. On 14 small reactions of ours, the local approximation was 0.014 eV (0.6% of their mean size) from canonical CCSD(T) on average, and at most 0.04 eV (3%), and bound every complex a little too weakly. ωB97M-V was repeated in def2-QZVPPD, as a check of the basis. Psi4 repeated ωB97M-V as a second code, with PCMSolver's IEF-PCM on the same spheres, in the median of five tilings. It began from PySCF's orbitals in a small basis, and took from PySCF SMD's surface tensions and any core potentials' integrals.", "charges_and_bond_orders": "Charges, Wiberg's bond orders (both in intrinsic atomic orbitals) and frontier levels are ωB97M-V's in SMD. Atoms are numbered by their lines in that point's own structure, and angles are in degrees.", "free_energies": "A free energy adds to each method's energy the zero-point and thermal terms of a rigid rotor and harmonic oscillator, with Grimme's free-rotor entropy for soft modes, at 1 mol/L. Each state is the lowest arrangement that was found for it, with no symmetry number or entropy of conformers, so values are for one bond. Changes of conformer and of hydrogen bonds, the moves of protons away from an intermediate's centre or within the reactants' and products' complexes, and a metal's uptake of water are all taken to be fast.", "barriers_and_rates": "The barrier is the largest rise in free energy along the path, from the separate reactants, their complex, or any intermediate that is reached before that rise's top. B3LYP-D4, with estimated thermal terms, judges which minima off the path are so reached. But where such a minimum seemed deep enough to raise the barrier, and its way in lay within about 30 kJ/mol of that top, ωB97M-V at 25 °C settles it for all methods. Every method's barrier is along the path that is lowest by ωB97M-V, which needn't be its own lowest. Rates are Eyring's, with no tunnelling or recrossing. The continuum is that of pure water at 25 °C at every temperature, which is a rough stand-in for a hot or concentrated bath, and its own entropy is counted in the energy. Bringing molecules together costs a gas's entropy here, so a barrier from the separate reactants probably grows too fast with temperature, by roughly 15 kJ/mol in 100 K, and these rates give no reliable activation energy."}, "known_errors": "These calculations missed their check against measurements, in every method. On 31 measured rates of molecules in water, ωB97M-V's barriers are 13 kJ/mol (17%) off on average, which is over a hundredfold in rate. It orders 49 of 53 clearly different pairs of molecules' rates rightly, but its differences are about as far off as the measured ones are large. Against 19 etch rates of Si, Ge and their compounds, each taken as one site's barrier, it's 27 kJ/mol (30%) off, and orders only 16 of 21 clear pairs rightly, so it doesn't predict selectivities. Its 22 activation energies are 30 kJ/mol (51%) too low on average. No molecule tested an oxidation, fluoride's attack on Si, or any bond of Si or Ge but Si–O, and nothing tested HfO₂, ZrO₂, a low-k film or any III–V compound but AlN. For metals, ωB97M-V's barriers are 15 kJ/mol (29%) too low on average for eight exchanges on dissolved Al and Ga. Against nine etch rates of metals' oxides they are 44 (54%) too low, and order only 8 of 14 clear pairs rightly. Water's own path also runs in such a bath, so a barrier above water's doesn't mean that this etchant slows the step. In our own tests, three new searches in place of the one, with an earlier and less thorough way of following them up, moved 102 barriers by 4 kJ/mol (6%) on average, 13 of them by over 10, and by at most 26. Converging and vibrating the structures again in a triple-zeta basis on every atom moved 21 smaller cases' barriers by 1.2 kJ/mol (1.4%) on average, and by at most 4. The forces leave out the grid's response. Adding it, on a finer grid, moved 34 structures' free energies by 0.3 kJ/mol on average (0.4% of a typical barrier), and by at most 3.", "separate_reactants": {"about": "The zero of every level is the cluster alone at 1 mol/L, and the etchant together with its waters at 1 mol/L, each in the continuum. The cluster's form has NH₂(Ga)(Ga) and OH(Ga) in place of the named form's NH(Ga)(Ga) and OH₂(Ga), since none was found that is clearly lower by ωB97M-V. Its metal has taken up no more water there, so the other levels include any that it then binds.", "cluster": {"centre": "Ga6", "centre's_charge": 1.48, "centre's_neighbours": [{"atoms": "Ga6–N5", "group": "NH₂(Ga), which leaves", "length_ang": 1.954, "bond_order": 0.55, "charge": -0.96, "hydrogen_bonds_accepted": 0}, {"atoms": "Ga6–O7", "group": "OH", "length_ang": 1.853, "bond_order": 0.62, "charge": -0.86, "hydrogen_bonds_accepted": 1, "angle_from_the_leaving_atom": 107}, {"atoms": "Ga6–F8", "group": "F", "length_ang": 1.814, "bond_order": 0.58, "charge": -0.63, "hydrogen_bonds_accepted": 0, "angle_from_the_leaving_atom": 110}, {"atoms": "Ga6–F9", "group": "F", "length_ang": 1.816, "bond_order": 0.58, "charge": -0.63, "hydrogen_bonds_accepted": 0, "angle_from_the_leaving_atom": 110}], "highest_filled_eV": -11.014, "lowest_empty_eV": 0.286}, "etchant_with_its_waters": {"molecules": "H₃O⁺ + 3 H₂O", "highest_filled_eV": -12.24, "imaginary_modes_counted_as_real_per_cm": ["30i"]}}, "mechanism": "hydrolysis, in which the metal's uptake of water isn't counted as a step of its own", "lowest_path_found": [{"point": "the reactants' complex", "molecules": "Ga₂H₁₄NO₇F₂⁺ + H₂O", "free_energy_at_25_C_kJ_per_mol": {"ωB97M-V": -30.9, "PBE0-D3(BJ)": -10.7, "r²SCAN-D4": -35.1, "LC-ωPBE-D3(BJ)": -13.0, "ωB97M-V in C-PCM": -36.7}, "energy_without_thermal_terms_by_ωB97M-V_kJ_per_mol": -117.4, "centre": "Ga6", "centre's_charge": 1.36, "centre's_neighbours": [{"atoms": "Ga6–N5", "group": "NH₂(Ga), which leaves", "length_ang": 2.007, "bond_order": 0.5, "charge": -0.94, "hydrogen_bonds_accepted": 0}, {"atoms": "Ga6–O4", "group": "OH₂", "length_ang": 2.104, "bond_order": 0.33, "charge": -0.67, "hydrogen_bonds_accepted": 0, "angle_from_the_leaving_atom": 93}, {"atoms": "Ga6–F8", "group": "F", "length_ang": 1.898, "bond_order": 0.46, "charge": -0.63, "hydrogen_bonds_accepted": 1, "angle_from_the_leaving_atom": 93}, {"atoms": "Ga6–F9", "group": "F", "length_ang": 1.886, "bond_order": 0.47, "charge": -0.63, "hydrogen_bonds_accepted": 1, "angle_from_the_leaving_atom": 95}, {"atoms": "Ga6–O12", "group": "OH₂", "length_ang": 2.027, "bond_order": 0.39, "charge": -0.71, "hydrogen_bonds_accepted": 0, "angle_from_the_leaving_atom": 99}, {"atoms": "Ga6–O13", "group": "OH₂", "length_ang": 2.09, "bond_order": 0.34, "charge": -0.67, "hydrogen_bonds_accepted": 0, "angle_from_the_leaving_atom": 177}]}, {"point": "saddle 1", "what": "Between the two ends of its descents, Ga6–N5 breaks and H24 moves from O11 to N5.", "unstable_mode_per_cm": "171i", "that_mode_mostly_changes": ["N5–H24", "N5–Ga6"], "free_energy_at_25_C_kJ_per_mol": {"ωB97M-V": 48.9, "PBE0-D3(BJ)": 57.3, "r²SCAN-D4": 42.2, "LC-ωPBE-D3(BJ)": 64.3, "ωB97M-V in C-PCM": 48.8}, "energy_without_thermal_terms_by_ωB97M-V_kJ_per_mol": -35.3, "centre": "Ga6", "centre's_charge": 1.42, "centre's_neighbours": [{"atoms": "Ga6–N5", "group": "NH₂(Ga), which leaves", "length_ang": 2.924, "bond_order": 0.12, "charge": -0.99, "hydrogen_bonds_accepted": 1}, {"atoms": "Ga6–F8", "group": "F", "length_ang": 1.82, "bond_order": 0.57, "charge": -0.64, "hydrogen_bonds_accepted": 0, "angle_from_the_leaving_atom": 167}, {"atoms": "Ga6–F9", "group": "F", "length_ang": 1.877, "bond_order": 0.48, "charge": -0.6, "hydrogen_bonds_accepted": 1, "angle_from_the_leaving_atom": 80}, {"atoms": "Ga6–O10", "group": "OH₂", "length_ang": 1.964, "bond_order": 0.44, "charge": -0.71, "hydrogen_bonds_accepted": 0, "angle_from_the_leaving_atom": 81}, {"atoms": "Ga6–O11", "group": "OH₂", "length_ang": 2.012, "bond_order": 0.39, "charge": -0.69, "hydrogen_bonds_accepted": 0, "angle_from_the_leaving_atom": 67}, {"atoms": "Ga6–O12", "group": "OH₂", "length_ang": 1.991, "bond_order": 0.42, "charge": -0.69, "hydrogen_bonds_accepted": 0, "angle_from_the_leaving_atom": 92}], "other_changing_bonds": [{"atoms": "N5–H24", "length_ang": 1.983, "bond_order": 0.06}]}, {"point": "the products' complex", "molecules": "GaH₈O₄F₂⁺ + GaH₆NO₃ + H₂O", "free_energy_at_25_C_kJ_per_mol": {"ωB97M-V": -52.1, "PBE0-D3(BJ)": -40.0, "r²SCAN-D4": -60.3, "LC-ωPBE-D3(BJ)": -40.3, "ωB97M-V in C-PCM": -60.5}, "energy_without_thermal_terms_by_ωB97M-V_kJ_per_mol": -136.7, "centre": "Ga6", "centre's_charge": 1.39, "centre's_neighbours": [{"atoms": "Ga6–N5", "group": "NH₃(Ga), which leaves", "length_ang": 6.292, "bond_order": 0, "charge": -0.78, "hydrogen_bonds_accepted": 0}, {"atoms": "Ga6–O4", "group": "OH₂", "length_ang": 2.021, "bond_order": 0.39, "charge": -0.7, "hydrogen_bonds_accepted": 0}, {"atoms": "Ga6–O7", "group": "OH₂", "length_ang": 2.087, "bond_order": 0.33, "charge": -0.68, "hydrogen_bonds_accepted": 0}, {"atoms": "Ga6–F8", "group": "F", "length_ang": 1.859, "bond_order": 0.52, "charge": -0.67, "hydrogen_bonds_accepted": 0}, {"atoms": "Ga6–F9", "group": "F", "length_ang": 1.861, "bond_order": 0.52, "charge": -0.67, "hydrogen_bonds_accepted": 0}, {"atoms": "Ga6–O11", "group": "OH₂", "length_ang": 2.018, "bond_order": 0.39, "charge": -0.72, "hydrogen_bonds_accepted": 0}, {"atoms": "Ga6–O12", "group": "OH₂", "length_ang": 2.056, "bond_order": 0.35, "charge": -0.7, "hydrogen_bonds_accepted": 0}]}], "barrier": {"at_25_C_kJ_per_mol": {"ωB97M-V": 79.8, "PBE0-D3(BJ)": 67.9, "r²SCAN-D4": 77.4, "LC-ωPBE-D3(BJ)": 77.3, "ωB97M-V in C-PCM": 85.5}, "range_over_the_methods_kJ_per_mol": 17.6, "that_range_as_percent_of_ωB97M-V's_barrier": 22, "by_ωB97M-V_it_runs": "from the reactants' complex to saddle 1", "its_parts_by_ωB97M-V_kJ_per_mol": {"energy_in_a_vacuum": 112.3, "the_continuum": -30.2, "zero_point_energy": -3.8, "thermal_enthalpy": -2.7, "minus_T_times_entropy": 4.1}, "the_same_rise_by_the_structures'_B3LYP-D4_kJ_per_mol": 64.2, "the_same_rise_in_repeats_kJ_per_mol": {"ωB97M-V/def2-QZVPPD": 77.4, "ωB97M-V by Psi4": 81.5}}, "rates": [{"celsius": 25, "barrier_by_ωB97M-V_kJ_per_mol": 79.8, "log10_of_the_rate_per_second_with_1_mol_per_L_of_etchant": {"ωB97M-V": -1.2, "PBE0-D3(BJ)": 0.9, "r²SCAN-D4": -0.8, "LC-ωPBE-D3(BJ)": -0.8, "ωB97M-V in C-PCM": -2.2}}, {"celsius": 80, "barrier_by_ωB97M-V_kJ_per_mol": 80.8, "log10_of_the_rate_per_second_with_1_mol_per_L_of_etchant": {"ωB97M-V": 0.9, "PBE0-D3(BJ)": 2.5, "r²SCAN-D4": 1.3, "LC-ωPBE-D3(BJ)": 1.3, "ωB97M-V in C-PCM": 0.1}}, {"celsius": 160, "barrier_by_ωB97M-V_kJ_per_mol": 82.6, "log10_of_the_rate_per_second_with_1_mol_per_L_of_etchant": {"ωB97M-V": 3.0, "PBE0-D3(BJ)": 2.3, "r²SCAN-D4": 3.3, "LC-ωPBE-D3(BJ)": 1.5, "ωB97M-V in C-PCM": 2.3}}], "net_reaction": {"about": "That bond's reaction with the neutral reagent, between separate molecules in the continuum with no explicit water, each at 1 mol/L but for water, which is pure. The form of [OH][Ga]([OH])(<-[OH2])[NH][Ga](<-[OH2])([F])[F] that is used has NH₂(Ga)(Ga) and OH(Ga) in place of the named form's NH(Ga)(Ga) and OH₂(Ga), since none was found that is clearly lower by ωB97M-V. The form of [NH2][Ga]([OH])([OH])<-[OH2] that is used has NH₃(Ga) and OH(Ga) in place of the named form's NH₂(Ga) and OH₂(Ga), since none was found that is clearly lower by ωB97M-V. Against eight measured equilibria, ωB97M-V's net reactions are 28 kJ/mol (109%) too favourable for the four in which HF replaces a borate's OH, and 6 (47%) off on average for the rest.", "smiles": "O + [OH][Ga]([OH])(<-[OH2])[NH][Ga](<-[OH2])([F])[F] >> [NH2][Ga]([OH])([OH])<-[OH2] + [OH][Ga](<-[OH2])([F])[F]", "free_energy_at_25_C_kJ_per_mol": {"ωB97M-V": -3.0, "PBE0-D3(BJ)": 3.1, "r²SCAN-D4": -1.1, "LC-ωPBE-D3(BJ)": 0.4, "CCSD(T)": -5.3, "ωB97M-V in C-PCM": 2.5}, "energy_without_thermal_terms_by_ωB97M-V_kJ_per_mol": 23.9}, "starts_in_the_search": 11822, "series": ["MF₂(H₂O)–NHM(OH)₂(H₂O), in which what changes is the element M", "GaF₂(H₂O)–NHGa(OH)₂(H₂O) with each etchant"], "structures_ang": {"the separate cluster": ["O 2.055 1.283 -0.583", "Ga 1.309 -0.210 0.163", "O 2.299 -1.629 0.749", "O 0.281 0.423 1.727", "N -0.106 -0.817 -1.055", "Ga -1.832 0.097 -0.979", "O -2.027 0.752 0.743", "F -1.880 1.411 -2.228", "F -3.159 -1.073 -1.387", "H 2.783 1.637 -0.051", "H 3.164 -1.355 1.088", "H -0.265 -1.819 -0.893", "H 0.265 -0.198 2.475", "H 0.250 -0.750 -2.016", "H -2.440 1.628 0.788", "H -0.698 0.621 1.458"], "the reactants' complex": ["O 2.045 -0.963 -3.016", "Ga 1.197 -0.828 -1.389", "O 1.026 -2.271 -0.200", "O -2.211 2.330 -0.037", "N 0.183 0.753 -0.825", "Ga -1.282 0.529 0.528", "O -0.626 -1.454 -2.319", "F -2.411 -0.359 -0.713", "F -0.390 1.494 1.881", "O 2.195 0.763 2.016", "O 2.916 -0.192 -0.344", "O -0.684 -1.222 1.357", "O -2.873 0.360 1.874", "H 2.997 -0.810 -2.933", "H 1.857 -2.453 0.263", "H -2.427 2.402 -0.983", "H -1.693 3.125 0.177", "H 0.833 1.461 -0.474", "H -1.409 -1.166 -1.781", "H -0.702 -2.416 -2.423", "H 1.243 1.026 2.013", "H -0.246 1.170 -1.657", "H 2.273 0.097 2.716", "H 3.424 0.504 -0.793", "H 2.681 0.172 0.565", "H 0.005 -1.739 0.793", "H -1.423 -1.826 1.533", "H -2.757 0.909 2.668", "H -3.740 0.602 1.508"], "saddle 1": ["O -3.780 0.919 -1.392", "Ga -2.071 0.783 -0.753", "O -0.953 -0.710 2.539", "O -1.834 1.348 1.020", "N -0.831 -0.621 -0.984", "Ga 1.651 0.608 -0.047", "O 2.467 -2.941 0.310", "F 3.374 1.071 0.309", "F 1.279 1.711 -1.519", "O 1.373 -0.698 1.394", "O 1.955 -0.884 -1.363", "O 0.666 1.887 1.118", "O -1.213 2.298 -1.728", "H 1.674 -1.613 1.169", "H -1.466 -1.513 2.364", "H 3.366 -3.182 0.588", "H -0.351 1.747 1.146", "H -0.975 -1.347 -0.277", "H 1.998 -3.782 0.180", "H -0.997 -1.074 -1.889", "H 0.457 -0.751 1.835", "H -0.220 2.166 -1.743", "H -1.506 2.438 -2.644", "H 1.009 -1.046 -1.590", "H 2.260 -1.719 -0.918", "H -2.469 2.009 1.333", "H 0.804 2.808 0.839", "H -4.250 0.073 -1.348", "H -1.418 0.015 2.048"], "the products' complex": ["O 1.479 0.067 2.444", "Ga 1.834 -0.556 0.742", "O 1.931 0.748 -0.571", "O -0.311 1.895 -1.098", "N 3.525 -1.616 0.746", "Ga -1.923 0.708 -1.377", "O -3.478 -0.658 -1.638", "F -2.137 1.203 -3.156", "F -3.047 2.004 -0.656", "O -0.810 1.490 2.290", "O -1.755 -0.137 0.447", "O -0.673 -0.783 -2.041", "O 0.436 -1.633 0.166", "H 2.220 0.566 2.820", "H 2.606 1.420 -0.391", "H 0.580 1.442 -0.880", "H -0.463 2.555 -0.402", "H 3.770 -1.938 -0.197", "H -4.089 -0.719 -0.884", "H 4.319 -1.067 1.096", "H -1.267 1.465 3.145", "H 0.492 -2.568 0.416", "H 0.051 1.010 2.433", "H 3.449 -2.449 1.341", "H -1.494 0.527 1.158", "H -0.041 -0.485 -2.713", "H -0.142 -1.210 -1.303", "H -1.032 -0.820 0.477", "H -4.029 -0.462 -2.415"]}, "run_times": ["search by a learned potential (OrbMol-v2) plus a model of solvation (29 atoms): 808 s on 32 vCPUs (AMD EPYC).", "convergence of saddles, with the descents to their ends, by B3LYP-D4 in C-PCM water, in PySCF, 3 runs (29 atoms): 842 to 984 s each on 16 vCPUs (AMD EPYC, Intel Xeon).", "relaxation of the lowest candidates by B3LYP-D4 in C-PCM water, in PySCF, 4 runs (29 atoms): 281 to 683 s each on 16 vCPUs (AMD EPYC, Intel Xeon).", "search by a learned potential (OrbMol-v2) plus a model of solvation, 10 runs (11 to 29 atoms): 32 to 1,203 s each on 16 vCPUs (AMD EPYC, Intel Xeon).", "vibrations by B3LYP-D4 in C-PCM water, in PySCF, 4 runs (29 atoms): 870 to 1,168 s each on 32 vCPUs (AMD EPYC, Intel Xeon).", "def2-TZVPD single points in PySCF, in four functionals in SMD water, and in ωB97M-V also in C-PCM and a vacuum, 7 runs (29 atoms): 878 to 1,095 s each on 8 vCPUs (AMD EPYC, Intel Xeon).", "relaxation of the lowest candidates by B3LYP-D4 in C-PCM water, in PySCF (16 atoms): 359 s on 8 vCPUs (AMD EPYC).", "vibrations by B3LYP-D4 in C-PCM water, in PySCF (16 atoms): 305 s on 16 vCPUs (AMD EPYC).", "relaxation of the lowest candidates by B3LYP-D4 in C-PCM water, in PySCF, 5 runs (3 to 13 atoms): 17 to 157 s each on 4 vCPUs (AMD EPYC, Intel Xeon).", "vibrations by B3LYP-D4 in C-PCM water, in PySCF, 4 runs (3 to 13 atoms): 7 to 186 s each on 4 vCPUs (AMD EPYC, Intel Xeon).", "search by a learned potential (OrbMol-v2) plus a model of solvation, 2 runs (3 to 8 atoms): 10 to 167 s each on 4 vCPUs (AMD EPYC).", "ωB97M-V/def2-QZVPPD single point in SMD water, in PySCF, 3 runs (29 atoms): 271 to 797 s each on 32 vCPUs (AMD EPYC).", "def2-TZVPD single points in PySCF, in four functionals in SMD water, and in ωB97M-V also in C-PCM and a vacuum, 5 runs (3 to 16 atoms): 18 to 616 s each on 4 vCPUs (AMD EPYC).", "ωB97M-V/def2-QZVPPD single point in SMD water, in PySCF (16 atoms): 214 s on 8 vCPUs (Intel Xeon).", "ωB97M-V/def2-QZVPPD single point in SMD water, in PySCF (13 atoms): 79 s on 4 vCPUs (Intel Xeon)."]}